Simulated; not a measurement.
{"formula": "Eu(OH)Br", "space_group": "C2/m", "property": "lattice thermal conductivity", "of": {"temperature_K": 600}, "method": {"name": "the phonons' Boltzmann equation with three-phonon, four-phonon and isotope scattering but none by spins, and wave-like tunnelling between branches, on forces from r²SCAN", "program": "The DFT code, phono3py 4.13 and FourPhonon 1.3, with our own scripts for the force constants", "known_error": "In our tests near 300 K, some in PBEsol, crystals that were too anharmonic for this method or had imaginary modes came out at 0.3 to 4 times the measured value."}, "notes": ["The crystal is taken as perfectly ordered, and any mixing of its elements on one kind of site, as in a solid solution, would usually lower the conductivity, and greatly if their masses differ widely.", "The forces are those of the ferromagnetic state that was calculated, at 0 K. Heat that the spins carry is left out, and so is their scattering of phonons. That scattering would lower the lattice's part, above all where the spins are disordered. In our test at 300 K, MnF₂, MnO and MnTe, and NiO and Fe₂O₃ with a U, came out at 0.7 to 1.4 times their measured conductivities, but Cr₂O₃ at 3.4 times.", "Wavevectors q are in the reciprocal axes of the conventional cell.", "The remaining notes are on the crystal's structure and ground state.", "r²SCAN can make the volume of a compound of divalent Eu 5% too small.", "r²SCAN puts europium's filled 4f states too high, so the real gap may be much wider than r²SCAN's.", "r²SCAN can choose the wrong magnetic order, or give one to a crystal that really has none."], "caution": "Some of these results are doubtful; see the notes after them.", "structure": {"cell": {"a": 11.011, "b": 4.235, "c": 7.213, "beta": 107.3}, "sites": [["Eu", "4i", 0.198, 0, 0.2692], ["O", "4i", 0.3509, 0, 0.5967], ["H", "4i", 0.4413, 0, 0.6154], ["Br", "4i", 0.1062, 0, 0.8151]], "relaxed_in": "r²SCAN", "starting_structure": "a calculated one, made by putting other elements into a structure from the Materials Project or the Crystallography Open Database and relaxing it with the learned potential PET-OMat"}, "values": {"conductivity_W_per_m_K": null}, "ground_state": {"method": "r²SCAN", "program": "dft", "energy_above_hull_meV_per_atom": 0, "magnetic_order": "ferromagnetic"}, "notes_on_the_results": {"notes": ["The conductivity isn't settled, since in displacements as large as thermal motion's at 600 K the cubic forces are 36.7% of the harmonic ones, and we trust force constants of the lattice at rest only up to 30%. The fitted force constants give no imaginary phonon.", "The calculation gives its phonons a mean width of 28.3% of their frequencies, counting none as over 100%, which is too wide for the method, whose limit is 8%. That width may be the method's error, since the crystal has stiff bonds, with phonons up to 3765 cm⁻¹, and where such bonds swing, as in a molecular ion, this method can overstate four-phonon scattering. Without four-phonon scattering, whose calculated rates are unsure once they are so high, the mean width would be 4.1%. The solution itself came to 0.76 W/(m K), as a mean over directions. That and the figures below may be far off, and count as no values. In our tests, crystals that were too anharmonic mostly came out at 0.4 to 0.9 times their measured conductivities, but CuI at 4 times. The force constants were fitted to the forces in 178 randomly displaced supercells, with Born charges found by perturbation theory with PBEsol+U, on the crystal as relaxed in that, with a U of 8.8 eV on Eu.", "By direction, the solution came to 1.26 W/(m K) along a, 0.58 along b and 0.44 along c, and its principal values are 0.41, 0.58 and 1.28. The lowest lies 8° from the normal to a and b.", "The heat capacity is 1.82 MJ/(m³ K). In displacements as large as classical thermal motion's, the cubic forces are 37% of the harmonic ones. The strongest bonds set that figure, which says little of a loosely held atom. Over all the modes, most of which carry little heat, the phonons' widths are on average 28.3% of their frequencies, and would be 4.1% without four-phonon scattering. Four-phonon collisions make 54% of the scattering of those that carry the heat.", "Half of the heat is carried by phonons below 34 cm⁻¹, and nine tenths below 260, in a spectrum that reaches 3765 and whose widest gap runs from 651 to 3760. Half is carried by free paths of over 2.6 nm, in modes that hold 1.5% of the heat capacity. Half is carried by phonons that are faster than 1.5 km/s, and half by those that live longer than 1.7 ps. These medians follow whichever modes still carry the heat, so more scattering can raise them. Those figures are of the mean over directions. In the worst one, half of the heat is carried by modes that hold 0.29% of the heat capacity, and the carriers' velocities have a median component that way of 1.2 km/s, and their lifetimes a median of 3.9 ps. In the best, those are 0.27%, 1.2 km/s and 3.7 ps.", "By frequency, in steps of 50 cm⁻¹ from zero, the shares of the heat are 61, 23, 5, 0, 0 and 7%, with 4% above 300. By branch, counted from the lowest at each wavevector, the first 6 carry 16, 26, 20, 8, 4 and 2%, and the other 18 together 24%.", "These are the 8 modes with the largest shares of the heat on this mesh of 1,350 wavevectors, each with its number of equivalent wavevectors, its frequency, speed and lifetime, and their joint share: branch 3 at q = (0, 0, 1/9), ×2, 15 cm⁻¹, 2.9 km/s, 22 ps, 3.7%; branch 2 at q = (0, 0, 1/9), ×2, 9 cm⁻¹, 1.6 km/s, 47 ps, 2.6%; branch 3 at q = (1/5, 0, 0), ×2, 20 cm⁻¹, 3.1 km/s, 9.2 ps, 2.1%; branch 3 at q = (1/5, 0, −1/9), ×2, 20 cm⁻¹, 2.8 km/s, 11 ps, 1.9%; branch 2 at q = (0, 1/15, 1/9), ×4, 13 cm⁻¹, 1.6 km/s, 18 ps, 1.8%; branch 2 at q = (1/5, 1/15, −1/9), ×4, 15 cm⁻¹, 1.7 km/s, 13 ps, 1.4%; branch 2 at q = (0, 1/15, 0), ×2, 8 cm⁻¹, 1.5 km/s, 29 ps, 1.4%; branch 2 at q = (1/5, 1/15, 0), ×4, 15 cm⁻¹, 1.9 km/s, 9.8 ps, 1.3%. The modes nearest Γ also stand for the longer waves that the mesh misses, so their shares, and those of the lowest frequencies, depend on the mesh. The four-phonon rates are sampled at random, so the lifetime and share of a mode that is scattered mostly that way can be far off.", "It would be 83% higher without four-phonon scattering, the same with one isotope of each element, and the same by relaxation times, which treat every collision as resisting the flow. Tunnelling between modes gives 58% of it, or 0.44 W/(m K), which is left out of the shares of the heat above. Our own correction for the longest sound waves, which phono3py's mesh samples poorly, gives 5% of the conductivity. In grains of 100 nm, whose walls scatter every phonon, it is 0.73 W/(m K), or 96% as much. That includes 0.44 W/(m K) of tunnelling, which was calculated again with the walls' scattering added to the modes' widths. Of the heat in those grains, tunnelling aside, half is carried below 39 cm⁻¹ and nine tenths below 268, and the lowest three branches carry 59%. With tunnelling, the conductivity within such a grain is 1.23 W/(m K) along a, 0.56 along b and 0.39 along c. Tunnelling isn't calculated again for the mean values without four-phonon scattering and with one isotope of each element, but is held at 0.44 W/(m K).", "By the fitted force constants, the lowest optical mode at Γ is 49 cm⁻¹, moving the atoms mostly along a, with 77% of its kinetic energy on Eu and 19% on Br; and the lowest mode of the waves that double the cell, at q = (0, 0, 1/2), is 20 cm⁻¹, moving the atoms mostly along b, with 66% of its kinetic energy on Eu and 26% on Br. Under 40 cm⁻¹ the fit can be off by tens of cm⁻¹, and can hide a weak instability. A mode can be low because its atoms are heavy, so these shares needn't show which atom is held most loosely.", "At 600 K its phonons are strongly damped. Heat then also shifts their frequencies, which is left out, and can change the value by a third or more. The widths and the four-phonon share may be too high, and the conductivity too low, since the crystal has stiff bonds, with phonons up to 3765 cm⁻¹, and where such bonds swing, as in a molecular ion, this method can overstate four-phonon scattering. Hydrogen's zero-point motion is large, and its effect on the force constants is left out. In our test, r²SCAN gave LiH 1.5 times its measured conductivity, and NaH 3 times a pressed pellet's.", "A separate calculation of its harmonic spectrum, by frozen waves, found no imaginary mode at its own wavevectors.", "The remaining notes are on the crystal's structure and ground state.", "Going by its formulas, the lowest mixture of competing phases holds more trivalent Eu than the crystal does. r²SCAN binds that ion too weakly, and so puts the crystal too low against that mixture."]}, "run_times": {"this_property": ["Drawing of randomly displaced supercells: 1 s on 4 vCPUs (AMD EPYC).", "r²SCAN single point, 182 runs (spin-polarised): from 19 s (24 atoms, 36 k-points) to 2.8 min (40 atoms, 60 k-points) on 16 vCPUs, summing to 3.0 h.", "PBEsol+U single point, 2 runs (8 atoms, spin-polarised): 8 s (72 k-points) and 1.8 min (240 k-points) on 4 vCPUs (Intel Xeon).", "PBEsol+U relaxation (8 atoms, 72 k-points, spin-polarised, 7 steps): 29 s on 4 vCPUs (Intel Xeon).", "PBEsol+U single point with band energies (8 atoms, 240 k-points, bands at 143 k-points, spin-polarised): 13 s on 16 vCPUs (Intel Xeon).", "PBEsol+U single point with band energies, 2 runs (8 atoms, 240 k-points, spin-polarised): 2.1 min (bands at 20 k-points) and 2.1 min (bands at 15 k-points) on 4 vCPUs (Intel Xeon).", "PBEsol+U DFPT permittivity and Born charges with their ground state (8 atoms, 72 k-points, further k-points of its own for the field's response, spin-polarised): 31 s on 16 vCPUs (Intel Xeon).", "phono3py and FourPhonon, phonon Boltzmann transport with three-phonon scattering and randomly sampled four-phonon processes, after a fit of force constants to given forces (8 atoms, 1,350 three-phonon q-points): 4.2 min on 16 vCPUs (Intel Xeon).", "Together these used 51 vCPU-hours."]}}